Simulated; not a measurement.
{"formula": "PrPtSn", "space_group": "Pnma", "property": "phonon-limited electrical resistivity", "method": {"name": "Harmonic phonons and their coupling to the electrons by linear response in r²SCAN, without spin–orbit coupling, and then the Boltzmann equation, whose result our own script scales to the converged plasma energy", "program": "our DFT code", "known_error": "In our tests it gave 0.35 to 1.6 times the measured resistivities of 37 compounds, and typically 0.85 times, but no crystal in those tests has 4f moments."}, "notes": ["The mesh of phonons stands for a supercell 11 Å wide. The electrons' smearing of 0.4 eV, with which the phonons were calculated, can hide a weak charge-density wave. For the sums over the Fermi surface, the phonons and their coupling were interpolated onto a much denser mesh.", "The resistivity that is given without an axis is the inverse of the conductivity's mean over directions, the mean free path is a mean too, and the plasma energy a root mean square.", "The 4f moments of Pr, which would scatter the carriers too, are left out. Spin–orbit coupling is left out, which may matter with Pt.", "In our tests on 20 superconductors, λ in r²SCAN was typically 1.5 times the value inferred from experiment.", "The remaining notes are on the crystal's structure and ground state.", "Pr is calculated as trivalent, with its 4f electrons held in the core, so their moment and levels are left out. Its PAW file is pslibrary's, regenerated with an added f projector that was set by agreement with VASP.", "The ground state's values with spin–orbit coupling are our DFT code's without it, plus the changes that VASP finds in r²SCAN, since our DFT code can't add it with our PAW files that hold 4f electrons in the core."], "structure": {"cell": {"a": 7.531, "b": 4.648, "c": 8.08}, "sites": [["Pr", "4c", 0.0132, 0.25, 0.1951], ["Pt", "4c", 0.2927, 0.25, 0.9093], ["Sn", "4c", 0.1761, 0.25, 0.5842]], "relaxed_in": "r²SCAN", "starting_structure": "a calculated one from the Materials Project"}, "values": {"resistivity_300K_microohm_cm": 54, "resistivity_by_axis_300K_microohm_cm": {"a": 80, "b": 35, "c": 70}, "resistivity_rise_300K_percent_per_K": 0.34, "resistivity_77K_microohm_cm": 11, "resistivity_of_8nm_wire_along_best_of_three_axes_300K_microohm_cm": 46, "current_weighted_mean_free_path_300K_nm": 4.5, "drude_lifetime_300K_fs": 7.9, "electronic_thermal_conductivity_by_wiedemann_franz_300K_W_per_m_K": 14, "plasma_energy_eV": 3.4, "plasma_energy_by_axis_eV": {"a": 2.8, "b": 4.3, "c": 3.0}, "root_mean_square_fermi_speed_1e6_m_per_s": 0.44, "states_of_both_spins_at_fermi_level_per_eV_per_atom": 0.54, "electron_phonon_coupling_lambda": 0.5, "transport_electron_phonon_coupling": 0.52, "phonon_energy_below_which_half_of_the_transport_coupling_lies_meV": 9.4, "phonon_energy_below_which_half_of_the_resistivity_at_77K_lies_meV": 8.8}, "ground_state": {"method": "r²SCAN", "program": "our DFT code", "energy_above_hull_meV_per_atom": 0, "magnetic_order_without_4f_moments": "none"}, "notes_on_the_results": {"notes": ["In μΩ cm, the resistivity is 1207 times the transport coupling, λ_tr, over the square of the plasma energy in eV, times 0.98 for how fully 300 K excites the phonons, and times 1.01 for the rest: the current favours the states that scatter least, and the bands change within kT of the Fermi level. The rise with temperature and the value at 77 K are by Ziman's formula, which at 77 K lay 10 to 80% above the full Boltzmann equation in our tests.", "The wire is a square one along b, the best of three directions at right angles, whose walls scatter every electron diffusely. Wires in other directions may differ: in our two tests on cubic metals, they gave up to 7% more in NiAl, and about twice as much in ReO₃.", "The mean free path isn't scaled to the converged plasma energy, and its convergence with the mesh for the Fermi surface wasn't checked. With an eighth of the points on the mesh for the Fermi surface, the resistivity comes out within 1%, and the wire's differs by under 1%. The density of states on the mesh for the Fermi surface is 4% below the converged one, so λ is probably about as much too low. The figure that is given for the states at the Fermi level is the converged one, and not the mesh's. The phonons' own mesh wasn't refined. At q = (0, 0, 0.5), q = (0, 0.5, 0.5), q = (0.5, 0, 0), q = (0.5, 0, 0.5), q = (0.5, 0.5, 0) and q = (0.5, 0.5, 0.5) in the reciprocal axes of the cell that is given, where a distortion would double the primitive cell, the phonons are merely interpolated, so an instability there could be missed."]}, "run_times": {"this_property": ["Our DFT code, r²SCAN single point (12 atoms, 45 k-points): 7 s on 4 vCPUs (Intel Xeon).", "Our DFT code, r²SCAN single point (12 atoms, 320 k-points): 14 s on 16 vCPUs (Intel Xeon).", "Our DFT code, r²SCAN relaxation (12 atoms, 144 k-points, 2 steps): 10 s on 16 vCPUs (Intel Xeon).", "Our DFT code, r²SCAN DFPT electron–phonon coupling with its ground state, Boltzmann resistivity and Eliashberg equations (12 atoms, 108 k-points, 4-point q-mesh, 2,048-point fine k- and q-mesh): 1.8 h on 60 vCPUs (Intel Xeon).", "Together these used 109 vCPU-hours."]}}